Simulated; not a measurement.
{"formula": "CoNi2Pt", "space_group": "Pmm2", "property": "plasma frequency and Fermi velocity", "method": {"name": "r²SCAN", "program": "The DFT code and BoltzTraP2 26.3.1", "known_error": "In our tests on 28 metals, its plasma frequencies missed the measured ones by 13% in the median and were mostly too high, most of all in the magnets Fe and FeSn, at 1.7 and 2.6 times the measured."}, "notes": ["BoltzTraP2 interpolated the bands from 665 irreducible k-points. The sums over the Fermi surface are at 300 K, without spin–orbit coupling. The plasma frequency is Drude's, unscreened. All electrons are taken to have one mean free path λ, which isn't calculated. Correlations that make electrons heavier are left out.", "These are the figures of the magnetic order that is given, and can change much with that order.", "The remaining notes are on the crystal's structure and ground state.", "r²SCAN puts the magnetic metals Cr, Fe and Co too low in energy beside many of their compounds, so one that has been made can seem unstable, most of all where that element is among its competing phases.", "r²SCAN can give a metal moments that are too large, or that the real one lacks, and can choose the wrong order."], "caution": "The crystal's structure or ground state is in some doubt; see the notes after the results.", "values": {"plasma_frequency_eV": 6.1, "rms_fermi_velocity_1e5_m_per_s": 4.0, "resistivity_times_mean_free_path_1e-16_ohm_m2": 7.1, "lowest_plasma_frequency_eV": 5.67, "highest_plasma_frequency_eV": 6.65, "resistivity_times_mean_free_path_along_best_axis_1e-16_ohm_m2": 5.51, "resistivity_times_mean_free_path_along_worst_axis_1e-16_ohm_m2": 9.1, "spin_polarisation_of_current_percent": 46}, "structure": {"cell": {"a": 2.602, "b": 3.587, "c": 5.133}, "sites": [["Co", "1a", 0, 0, 0], ["Ni", "1a", 0, 0, 0.4663], ["Ni", "1d", 0.5, 0.5, 0.2338], ["Pt", "1d", 0.5, 0.5, 0.7339]], "relaxed_in": "r²SCAN", "starting_structure": "a calculated one from the Alexandria database"}, "ground_state": {"method": "r²SCAN", "program": "dft", "energy_above_hull_meV_per_atom": 42, "magnetic_order": "ferromagnetic"}, "notes_on_the_results": {"notes": ["The plasma frequency is 6.65 eV along a, 5.93 along c and 5.67 along b, with a root mean square of 6.10.", "The resistivity times λ is 5.51 × 10⁻¹⁶ Ω m² along a, 7.60 along c and 9.10 along b, with a harmonic mean of 7.10.", "The mean plasma frequency is 5.20 eV for the majority spin and 3.17 eV for the minority spin, which add in squares. In these sums the two spins have 0.16 and 0.91 states per eV and atom, with root-mean-square velocities of 8.86 and 2.26 × 10⁵ m/s. With one relaxation time, the current's spin polarisation is 46%, in favour of the majority spin.", "The remaining notes are on the crystal's structure and ground state.", "Another structure of this formula, one from Alexandria in space group I-4m2, lies 24 meV per atom below the crystal."]}, "run_times": {"this_property": ["r²SCAN single point with band energies, 3 runs (4 atoms, 4,212 k-points, spin-polarised): from 18 s (bands at 264 k-points) to 48 s (bands at 665 k-points) on 16 vCPUs, summing to 1.8 min.", "BoltzTraP2, band interpolation and Boltzmann transport, 2 runs (4 atoms, 14 bands): 28 s (264 irreducible k-points) and 28 s (665 irreducible k-points) on 4 vCPUs (AMD EPYC).", "Together these used 33 vCPU-minutes."]}}